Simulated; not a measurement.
{"formula": "CdS", "space_group": "P6_3mc", "property": "point defect", "of": {"defect": "In on Cd's site", "site": ["Cd", "2a", 0, 0, 0]}, "method": {"name": "r²SCAN+rVV10 supercell at one k-point, searched from several starting structures in PBEsol, corrected for its size, and set against HSE06's band edges", "program": "VASP 6.6.1, with our DFT code for the band edges and the permittivity, and pydefect 0.10.1 for the correction", "known_error": "Twenty donors' levels were 0.15 eV from measured ones on average, but the seven deeper than 0.1 eV were 0.4 off and the worst 1.4; formation energies were 0.5 eV off for Schottky and Frenkel pairs, nearly all in halides, and a like calculation of neutral oxygen vacancies was 0.8 eV off."}, "notes": ["Charges from +1 to −1 were calculated, in a supercell of 56 atoms whose images lie 11.0 Å apart. There, at one mean-value k-point, away from Γ, VASP relaxed 13 defect structures with PBEsol, and then, with r²SCAN+rVV10, the best at each charge that the defect held. A relaxation stops, often at its first step in the second functional, once it is predicted to gain under 4 meV more in the first or 8 meV in the second, and that gain is counted. One that runs out of steps may have up to 50 meV left. The size correction (after Kumagai and Oba) uses a static permittivity of 8.7 to 9.0 by axis. Of two sites it is on the one that is lowest at a charge of +1, by 0.00 eV in PBEsol. Its other charges were started only there, and on another site its levels may differ.", "Only the nearest neighbours are listed, so longer bonds may be left out.", "The remaining notes are on the crystal's structure and ground state.", "A crystal with this formula and space group has been made, but this one began from another, predicted structure, and needn't have the same arrangement of atoms.", "The gap in r²SCAN+rVV10 is typically 20 to 30% too narrow, by our tests."], "caution": "Some of these results are doubtful; see the notes after them.", "structure": {"cell": {"a": 4.141, "c": 13.489}, "sites": [["Cd", "2a", 0, 0, 0], ["Cd", "2b", "1/3", "2/3", 0.2502], ["S", "2a", 0, 0, 0.188], ["S", "2b", "1/3", "2/3", 0.4382]], "relaxed_in": "r²SCAN+rVV10", "starting_structure": "a calculated one from the Alexandria database"}, "values": {"host_band_gap_eV": 2.18, "stable_charges": [1, 0], "transition_levels": [{"charges": "+1/0", "above_valence_band_eV": 2.15, "below_conduction_band_eV": 0.03, "kind": "shallow donor"}], "formation_energy_with_fermi_level_at_valence_band_top_eV": {"+1": -1.65, "0": 0.51}, "formation_energy_with_fermi_level_in_mid_gap_eV": -0.56, "growth_for_these_energies": {"favours_the_defect": "most", "chemical_potentials_from_elements_at_0_K_eV": {"In": 0.0, "Cd": -0.16}, "in_equilibrium_with": ["solid InS from the Materials Project"]}}, "ground_state": {"method": "r²SCAN+rVV10", "program": "our DFT code", "energy_above_hull_meV_per_atom": 0, "magnetic_order": "none"}, "notes_on_the_results": {"notes": ["Aligned by the mean electrostatic potential, HSE06's valence-band top lies 0.37 eV below r²SCAN+rVV10's, and its conduction-band bottom 0.26 eV above r²SCAN+rVV10's, whose gap is 1.55 eV with the supercell's settings. Unless it is said below, a deep level stays put while those edges move, so its depth changes by that edge's shift.", "The level (+1/0) is shallow: no deeper state of its electron was found by a search that began in PBEsol, and a hydrogen-like model with a calculated band mass of 0.16 free-electron masses binds it by roughly 0.029 eV.", "At a charge of +1, it has 4 S at 2.46 Å, where Cd had 4 S at 2.53 Å.", "At a charge of −1 the extra electrons spread widely from each of the search's usual starting structures that settled in PBEsol, whose conduction band lies too low. So four distorted starting structures were relaxed again at a k-point where that band lies 0.94 eV higher. The lowest structure that kept those electrons localised was relaxed in r²SCAN+rVV10 at the usual k-point, and kept them there too.", "With the Fermi level at the valence-band top, the formation energy is 3.56 eV at a charge of −1. By these runs that charge is never stable, and in a larger cell the defect may not keep it.", "With the Fermi level less than 1.65 eV above the valence-band top its energy is below zero, so it would form until it had pushed the Fermi level back."]}, "run_times": {"this_property": ["Our DFT code, r²SCAN single point, 2 runs (8 atoms): 5 s (72 k-points) and 13 s (243 k-points) on 4 vCPUs (AMD EPYC).", "Our DFT code, r²SCAN single point with band energies, 3 runs (8 atoms): from 8 s (72 k-points, bands at 46 k-points) to 10 s (147 k-points, bands at 4 k-points) on 4 vCPUs (AMD EPYC), summing to 27 s.", "Our DFT code, HSE06 single point (8 atoms, 72 k-points): 27 s on 16 vCPUs (AMD EPYC).", "Our DFT code, r²SCAN DFPT Γ-point phonons, permittivity and Born charges with their ground state (8 atoms, 98 k-points, 300-point k-mesh for the density and further k-points of its own for the field's response): 65 s on 16 vCPUs (AMD EPYC).", "pydefect, finite-size charge corrections, 16 runs: 2 to 4 s each on 4 vCPUs, summing to 42 s.", "Its runs, timed or not, include those on the perfect crystal, and any on an element, but not those behind its hull of competing phases."]}}